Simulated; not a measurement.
{"formula": "LaZrSb2", "space_group": "R-3m", "property": "optical response and colour of a metal", "method": {"name": "r²SCAN+rVV10", "program": "dft", "known_error": "In our tests on 21 metals, its reflectance near 633 nm missed the measured one by 4 percentage points in the median, but by 19 to 28 in copper, TiN and AuAl₂, and in an earlier test by 38 in VN."}, "notes": ["The spectrum is that of independent particles, without local fields or spin–orbit coupling. The free electrons' damping isn't calculated, but taken as 0.1 eV. The transitions between bands are smeared by 0.1 eV, and their lifetimes, which would smooth peaks and dips, are left out.", "A reflectance is a flat surface's at normal incidence, and the colour is that of its mirror reflection in daylight. They and ε are means over polarisations. The film is free-standing and has that mean ε, and the sunlight is AM1.5G. The sphere is far smaller than the wavelength, and a value for a range is a mean over photon energy.", "r²SCAN+rVV10 misplaces the f levels of La, so the transitions from or to them are unreliable.", "The lowest plasmon is taken as the first energy at which ε₁ rises through zero with an ε₂ under 2, or under 5 if that zero is sharp. The strongest peak of energy loss can lie far higher. Over 8 eV ε₁ often grazes zero, so the plasmon can be many eV wide, and another zero could have counted. Its energy hasn't been tested against measurement."], "values": {"unscreened_plasma_energy_of_free_electrons_eV": 3.73, "least_unscreened_plasma_energy_over_polarisations_eV": 3.64, "polarisation_of_plasmon_and_onset": "none, as they are those of the mean ε", "lowest_plasmon_eV": 14.96, "interband_onset_eV": null, "reflectance_percent": {"450 nm": 41, "550 nm": 40, "633 nm": 40, "650 nm": 41}, "permittivity_at_633_nm": {"ε1": 6.7, "ε2": 12}, "interband_ε2": {"0.5 eV": 19, "0.75 eV": 13, "1 eV": 9.7, "1.25 eV": 10, "1.5 eV": 11, "2 eV": 12, "3 eV": 13, "5 eV": 9.3}, "colour_CIELAB": {"L*": 70, "a*": 1, "b*": -1, "C*": 1}, "sunlight_absorbed_by_an_opaque_piece_percent": 56, "daylight_through_a_10_nm_film_percent": 34, "width_of_hyperbolic_range_eV": 0.0, "absorption_of_a_small_sphere_in_water_um2_per_um3": {"400 to 700 nm": 13, "700 to 1350 nm": 7.7}, "mean_interband_ε2_from_800_to_2500_nm": 11}, "structure": {"cell": {"a": 4.322, "c": 21.561}, "sites": [["La", "3a", 0, 0, 0], ["Zr", "3b", 0, 0, 0.5], ["Sb", "6c", 0, 0, 0.2404]], "relaxed_in": "r²SCAN+rVV10", "starting_structure": "a calculated one from the Alexandria database"}, "ground_state": {"method": "r²SCAN+rVV10", "program": "dft", "energy_above_hull_meV_per_atom": 57, "magnetic_order": "none"}, "notes_on_the_results": {"notes": ["The free electrons' plasma energy is 3.73 eV (3.8 across c and 3.6 along c). The mean ε₁ first rises through zero at 1.01 eV, but with an ε₂ of 11 that is too damped to count as a plasmon. The lowest zero that is sharp, or has little loss, is the plasmon at 14.96 eV.", "Up to 8 eV, the mean ε₂ of the transitions between bands has a local peak of 13 at 1.8 eV. It is already over 1 at 0.3 eV, the lowest energy that is looked at, so no onset is given. A clear window, in which it stays under 1 just above the plasmon, is looked for only where the plasmon lies under 5 eV.", "At 633 nm, depending on the polarisation, it reflects 42% across c and 37% along c, a contrast of 4 points by the unrounded values.", "Between 0.5 and 5 eV, a small sphere of it in water absorbs with its most prominent peak at 1.00 eV, where its cross-section for each volume is 8.9 μm² per μm³ and ε is −0.61 + 11i for the polarisation that absorbs most. By 5 eV that cross-section has risen further, to 56. The sphere's plasmon needs ε₁ near −3.5 and a small ε₂.", "From 4.29 eV to 4.79 eV, ε₁ is negative for one polarisation and positive for another. But to count as hyperbolic it has to be larger in size than ε₂ in both, and no such range is 0.05 eV wide. Within that stretch it comes nearest at 4.66 eV, where ε is −1.9 + 11i across c and 2.1 + 12i along c."]}, "run_times": {"this_property": ["r²SCAN+rVV10 single point with independent-particle optics (4 atoms, 500 k-points, 77 bands, k·p interpolation between the k-points): 43 s on 4 vCPUs (AMD EPYC)."]}}